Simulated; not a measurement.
{"material": "amorphous SiO₂/largely crystalline HfO₂ with an oxide layer of 75% In and 25% Mg", "family": "dipole layers between amorphous silica and largely crystalline hafnia", "design": {"dopant": "Mg", "codopant": "In", "share": 75}, "added_cations_1e14_per_cm2": {"In": 5.44, "Mg": 1.81}, "method": "Learned potentials made this structure. NEP89 quenched the two films, and PET-MAD relaxed them, and then, with every mass set to 25 u, melted the middle of the stack at 5000 K, held it at 3200 K for 4.5 ps, cooled it to 1400 K in 9 ps and then to 100 K, and relaxed it. r²SCAN at 500 eV (PAW, Γ point, dipole correction) then relaxed it for up to 12 steps, towards 0.12 eV/Å. Atoms tagged 0 stayed where the potentials put them, and those tagged 2 moved as one body. The undoped stacks' and crystalline oxides' values were calculated beforehand in the DFT code, with the same PAW files. A threshold shift is the vacuum step of a blank, which is the same stack with a layer of HfO₂, less this stack's.", "check_against_measurements": "This method missed its check: for six elements, differences between mean shifts were 0.32 V off, where 0.25 was allowed and predicting no change gives 0.44. That supports a large change's direction, and not its size. The other quantities are unchecked. No measured shift was compared for In.", "limits": "There is no silicon channel, gate metal or fixed charge, and the layer was put at the interface by hand. The potentials have no explicit long-range electrostatics. PET-MAD's energies favour large dipoles more than r²SCAN's do, so it probably exaggerates differences between layers. The slab's free faces can set its gap. The melt's height is fixed by an assumed volume for each oxide, which the added thickness mostly repeats.", "note": "This is one small glass. Its step scatters from glass to glass by 0.6 to 1.2 V, depending on the layer, so only the mean of many is a prediction. A state's shares are as the DFT code divides it among the atoms, and another division would give other shares.", "zero_of_the_shifts": "The blank only adds HfO₂ to HfO₂, which should shift nothing, yet its vacuum step lies 0.26 ± 0.05 V from that of the stack with no layer, for an unknown cause. So the zero of these shifts is unsure by about that much, and those from the blank were mostly more negative than the measured ones.", "threshold_shift_of_all_cells_V": {"mean": -0.276, "standard_error": 0.065, "cells": 128, "mean_from_the_stack_with_no_layer": -0.012}, "r2SCAN": {"vacuum_step_hafnia_less_silica_eV": -1.562, "slab_gap_eV": 3.286, "highest_filled_state_shares": {"Si": 0.02, "O": 0.96, "Hf": 0.0, "In": 0.01, "Mg": 0.0}, "lowest_empty_state_shares": {"Si": 0.04, "O": 0.57, "Hf": 0.06, "In": 0.32, "Mg": 0.01}, "threshold_shift_V": -0.459, "largest_force_left_eV_per_angstrom": 0.1, "dopants": {"In": {"effective_coordination_number": 4.42, "oxygen_bond_angstrom": 2.106, "share_of_its_oxygens_on_Si": 0.5, "share_of_its_oxygens_on_Hf": 0.64}, "Mg": {"effective_coordination_number": 4.12, "oxygen_bond_angstrom": 2.043, "share_of_its_oxygens_on_Si": 0.22, "share_of_its_oxygens_on_Hf": 0.89}}, "Si_O_Si_bridges": 41, "oxygens_on_one_Si": 14, "O_O_bonds": 0}, "structure_from_the_learned_potentials": {"cell_angstrom": [10.5, 10.5, 29.0], "elements": "Si O O Si O O Si O O O O O O O O O O O Si Si O Si O O O O Si Si O O Si O O Si Si O Si O Si Si O O O O Si Si O O O O O O O Si Si O O O Si Si Si O O Si O O O Si O O O Si O Hf Hf O Hf O O O Hf O O Hf O O O O O O Hf Hf Hf O O O O Hf O Hf Hf O O Hf Hf O O Hf O Hf Hf O Hf O Hf O Hf O O O O O Hf O O Hf O O O Hf O O O O O O O O O O O Hf O Hf In O O O O In O Mg In O O O O Mg O In O In In", "tags": "1101100101110010011011110110010001000101000001111001001000110110100010101112221221122122211212112222111212211222211211112211221211212112212211121111111111111111111", "positions_angstrom": [[5.157, 9.263, 11.053], [3.577, 6.552, 10.027], [6.627, 9.704, 5.538], [10.012, 1.026, 11.46], [9.126, 5.318, 16.97], [6.718, 4.893, 7.732], [4.509, 2.993, 8.445], [5.874, 2.95, 9.312], [7.6, 8.615, 7.83], [0.357, 1.123, 12.862], [4.375, 5.687, 12.701], [6.285, 8.579, 10.133], [5.556, 5.339, 5.395], [1.045, 4.351, 6.055], [4.016, 9.882, 10.056], [8.348, 3.036, 8.395], [1.243, 9.675, 5.669], [7.687, 4.466, 10.381], [0.704, 6.242, 11.066], [0.204, 8.68, 6.445], [4.39, 8.116, 11.921], [7.198, 0.235, 12.717], [1.809, 0.411, 15.444], [0.608, 7.643, 10.226], [4.457, 6.346, 7.514], [2.986, 10.161, 13.118], [3.579, 6.707, 11.668], [7.862, 9.688, 6.615], [9.864, 2.401, 6.358], [1.019, 4.827, 10.331], [4.021, 10.445, 8.554], [7.293, 3.114, 5.947], [2.915, 6.08, 5.422], [0.992, 3.218, 10.014], [3.371, 5.82, 8.577], [4.822, 3.277, 6.865], [7.117, 3.914, 8.976], [8.892, 9.178, 9.951], [1.555, 5.878, 6.311], [8.21, 5.884, 10.966], [3.652, 4.265, 8.994], [3.831, 10.454, 5.434], [1.917, 5.953, 7.892], [3.85, 1.557, 8.644], [6.113, 4.17, 6.393], [2.863, 9.844, 14.682], [7.175, 6.337, 12.099], [9.696, 5.975, 11.638], [5.807, 0.052, 11.8], [1.891, 1.73, 6.287], [5.171, 9.845, 7.573], [2.305, 2.453, 10.527], [8.015, 0.734, 7.103], [0.844, 2.901, 6.792], [9.483, 4.94, 15.348], [9.223, 9.119, 5.937], [2.683, 10.059, 7.719], [0.941, 3.118, 8.405], [10.479, 9.033, 9.666], [7.67, 8.302, 9.386], [2.395, 0.167, 6.232], [1.983, 6.542, 12.073], [8.454, 0.721, 11.775], [8.362, 2.306, 6.924], [0.398, 10.384, 10.557], [4.749, 7.971, 5.515], [0.517, 7.113, 6.054], [4.431, 6.442, 5.9], [8.123, 6.78, 9.622], [0.293, 8.938, 8.052], [10.189, 2.445, 10.671], [5.069, 9.499, 5.974], [2.431, 7.854, 19.562], [8.784, 3.576, 18.019], [2.959, 4.064, 17.593], [3.725, 9.133, 21.786], [4.842, 7.384, 22.075], [6.207, 0.382, 23.547], [6.259, 5.818, 17.379], [3.723, 5.638, 21.786], [4.84, 0.383, 22.072], [4.55, 2.3, 17.84], [2.248, 3.024, 13.25], [7.506, 9.127, 23.176], [3.725, 2.135, 21.784], [0.014, 7.192, 19.88], [8.975, 5.63, 21.787], [6.251, 2.127, 21.589], [8.65, 0.377, 23.597], [4.742, 0.381, 19.946], [3.197, 1.044, 16.973], [2.257, 9.132, 23.179], [1.781, 5.924, 19.631], [3.401, 3.885, 23.599], [7.539, 2.303, 16.962], [4.979, 3.887, 20.039], [8.65, 3.876, 23.596], [4.84, 3.886, 22.072], [8.655, 7.379, 23.603], [7.502, 2.127, 23.173], [4.76, 6.791, 16.686], [2.472, 10.141, 18.329], [9.92, 3.352, 15.488], [2.254, 2.134, 23.174], [6.352, 5.851, 13.773], [0.958, 3.884, 23.548], [8.976, 9.127, 21.786], [0.758, 9.097, 19.191], [3.275, 5.566, 15.859], [10.094, 7.379, 22.078], [10.09, 3.879, 22.073], [1.005, 9.122, 21.595], [7.505, 5.628, 23.176], [7.481, 9.748, 16.512], [4.046, 9.061, 19.298], [3.406, 7.386, 23.605], [5.877, 2.172, 19.387], [9.154, 9.287, 18.745], [7.236, 0.575, 19.302], [4.754, 8.57, 17.55], [6.253, 9.125, 21.591], [6.213, 7.379, 23.549], [8.358, 0.432, 17.723], [3.924, 5.719, 18.435], [6.208, 3.882, 23.547], [2.254, 5.634, 23.178], [2.249, 3.926, 19.598], [1.001, 2.127, 21.591], [5.75, 7.333, 14.973], [0.809, 2.3, 19.494], [6.252, 5.629, 21.59], [1.84, 2.251, 17.807], [1.003, 5.628, 21.593], [9.831, 1.858, 18.055], [10.024, 3.817, 19.775], [3.4, 0.385, 23.597], [8.974, 2.126, 21.783], [4.26, 10.396, 15.467], [0.963, 7.378, 23.554], [0.959, 0.384, 23.548], [7.349, 9.259, 13.366], [5.976, 5.655, 19.382], [5.046, 7.44, 20.037], [10.09, 0.378, 22.073], [3.595, 4.209, 14.17], [6.896, 1.248, 13.946], [2.937, 2.91, 15.82], [7.567, 7.069, 19.407], [5.623, 4.106, 14.465], [6.181, 9.524, 15.022], [7.251, 3.825, 19.191], [7.024, 2.831, 15.057], [2.399, 1.242, 12.067], [0.129, 5.906, 14.819], [2.668, 8.31, 15.114], [0.231, 0.395, 20.012], [8.049, 4.943, 14.58], [7.558, 9.023, 20.011], [1.374, 5.426, 17.712], [1.449, 6.892, 16.009], [0.396, 8.093, 17.345], [9.137, 7.168, 18.126], [0.974, 2.253, 14.686]]}, "structure_after_r2SCAN": {"cell_angstrom": [10.5, 10.5, 29.0], "elements": "Si O O Si O O Si O O O O O O O O O O O Si Si O Si O O O O Si Si O O Si O O Si Si O Si O Si Si O O O O Si Si O O O O O O O Si Si O O O Si Si Si O O Si O O O Si O O O Si O Hf Hf O Hf O O O Hf O O Hf O O O O O O Hf Hf Hf O O O O Hf O Hf Hf O O Hf Hf O O Hf O Hf Hf O Hf O Hf O Hf O O O O O Hf O O Hf O O O Hf O O O O O O O O O O O Hf O Hf In O O O O In O Mg In O O O O Mg O In O In In", "tags": "1101100101110010011011110110010001000101000001111001001000110110100010101112221221122122211212112222111212211222211211112211221211212112212211121111111111111111111", "positions_angstrom": [[5.132, 9.244, 11.028], [3.553, 6.584, 10.0], [6.627, 9.704, 5.538], [9.95, 1.026, 11.404], [8.962, 5.319, 16.794], [6.718, 4.893, 7.732], [4.509, 2.993, 8.445], [5.873, 2.952, 9.311], [7.6, 8.615, 7.83], [0.256, 1.068, 12.824], [4.332, 5.634, 12.588], [6.278, 8.572, 10.126], [5.556, 5.339, 5.395], [1.045, 4.351, 6.055], [3.983, 9.842, 10.035], [8.348, 3.036, 8.395], [1.243, 9.675, 5.669], [7.681, 4.453, 10.388], [0.69, 6.24, 11.054], [0.204, 8.68, 6.445], [4.384, 8.097, 11.91], [7.156, 0.251, 12.624], [1.724, 0.344, 15.316], [0.605, 7.638, 10.214], [4.457, 6.346, 7.514], [2.842, 10.037, 12.987], [3.546, 6.714, 11.629], [7.862, 9.688, 6.615], [9.864, 2.401, 6.358], [1.037, 4.822, 10.339], [4.021, 10.445, 8.554], [7.293, 3.114, 5.947], [2.915, 6.08, 5.422], [0.993, 3.217, 10.007], [3.371, 5.82, 8.577], [4.822, 3.277, 6.865], [7.117, 3.914, 8.976], [8.888, 9.134, 9.961], [1.555, 5.878, 6.311], [8.195, 5.882, 10.948], [3.652, 4.265, 8.994], [3.831, 10.454, 5.434], [1.917, 5.953, 7.892], [3.85, 1.557, 8.644], [6.113, 4.17, 6.393], [2.773, 9.772, 14.563], [7.156, 6.355, 12.066], [9.681, 5.969, 11.608], [5.741, 0.058, 11.754], [1.891, 1.73, 6.287], [5.171, 9.845, 7.573], [2.302, 2.42, 10.48], [8.015, 0.734, 7.103], [0.844, 2.901, 6.792], [9.354, 4.904, 15.195], [9.223, 9.119, 5.937], [2.683, 10.059, 7.719], [0.941, 3.118, 8.405], [10.471, 9.021, 9.655], [7.659, 8.283, 9.379], [2.395, 0.167, 6.232], [1.961, 6.558, 12.063], [8.381, 0.745, 11.648], [8.362, 2.306, 6.924], [0.371, 10.393, 10.516], [4.749, 7.971, 5.515], [0.517, 7.113, 6.054], [4.431, 6.442, 5.9], [8.098, 6.756, 9.59], [0.293, 8.938, 8.052], [10.18, 2.456, 10.653], [5.069, 9.499, 5.974], [2.274, 7.81, 19.379], [8.678, 3.564, 17.841], [2.845, 4.011, 17.438], [3.583, 9.109, 21.596], [4.7, 7.36, 21.884], [6.065, 0.357, 23.357], [6.108, 5.864, 17.188], [3.581, 5.614, 21.596], [4.698, 0.359, 21.882], [4.444, 2.286, 17.65], [2.133, 2.966, 13.12], [7.364, 9.103, 22.985], [3.583, 2.111, 21.594], [-0.154, 7.156, 19.683], [8.833, 5.606, 21.596], [6.109, 2.103, 21.398], [8.508, 0.353, 23.407], [4.592, 0.365, 19.752], [3.105, 0.986, 16.829], [2.115, 9.107, 22.989], [1.598, 5.889, 19.429], [3.259, 3.861, 23.408], [7.436, 2.273, 16.787], [4.835, 3.861, 19.844], [8.508, 3.852, 23.406], [4.698, 3.862, 21.882], [8.513, 7.355, 23.413], [7.36, 2.102, 22.983], [4.579, 6.798, 16.507], [2.33, 10.107, 18.181], [9.863, 3.35, 15.416], [2.112, 2.109, 22.984], [6.234, 5.79, 13.664], [0.816, 3.86, 23.358], [8.834, 9.103, 21.596], [0.62, 9.073, 19.001], [3.131, 5.521, 15.685], [9.952, 7.355, 21.888], [9.948, 3.854, 21.883], [0.863, 9.098, 21.405], [7.363, 5.604, 22.985], [7.366, 9.652, 16.384], [3.89, 9.026, 19.142], [3.264, 7.362, 23.415], [5.748, 2.158, 19.207], [9.025, 9.287, 18.573], [7.107, 0.568, 19.122], [4.592, 8.567, 17.39], [6.111, 9.101, 21.401], [6.071, 7.355, 23.358], [8.216, 0.422, 17.54], [3.791, 5.689, 18.244], [6.066, 3.858, 23.356], [2.112, 5.61, 22.988], [2.105, 3.898, 19.414], [0.859, 2.103, 21.4], [5.638, 7.303, 14.816], [0.673, 2.26, 19.306], [6.11, 5.605, 21.4], [1.742, 2.18, 17.652], [0.861, 5.603, 21.402], [9.709, 1.827, 17.888], [9.896, 3.803, 19.585], [3.258, 0.361, 23.407], [8.832, 2.102, 21.592], [4.178, 10.365, 15.286], [0.821, 7.354, 23.364], [0.817, 0.359, 23.358], [7.343, 9.273, 13.256], [5.834, 5.64, 19.183], [4.892, 7.406, 19.854], [9.948, 0.354, 21.883], [3.467, 4.164, 14.024], [6.856, 1.26, 13.842], [2.825, 2.848, 15.671], [7.417, 7.06, 19.23], [5.479, 4.052, 14.352], [6.095, 9.474, 14.866], [7.114, 3.81, 18.972], [6.924, 2.847, 14.913], [2.302, 1.158, 11.979], [-0.061, 5.916, 14.623], [2.615, 8.245, 15.052], [0.095, 0.365, 19.833], [7.919, 4.8, 14.433], [7.425, 9.008, 19.826], [1.225, 5.373, 17.515], [1.294, 6.831, 15.831], [0.263, 8.06, 17.161], [8.962, 7.189, 17.916], [0.884, 2.212, 14.595]]}, "run_times": ["melt and quench of 2 cells with the learned potential PET-MAD, 64 runs (163 atoms): 2,043 to 5,865 s each on 4 vCPUs (AMD EPYC, Intel Xeon).", "r²SCAN relaxation, 128 runs (163 atoms): 87 to 713 s each on 16 vCPUs (AMD EPYC, Intel Xeon).", "HSE06 single point, 4 runs (163 atoms): 634 to 851 s each on 16 vCPUs (AMD EPYC, Intel Xeon)."]}